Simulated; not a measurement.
{"formula": "CuGaW2O8", "space_group": "C2/c", "property": "relaxed structure and formation energy", "method": {"name": "r²SCAN", "program": "dft", "known_error": "On oxides and halides in our tests, it missed measured formation enthalpies by 0.07 eV per atom and volumes by 1% on average. Its competing phases and elements may have used any of our builds. Put on one zero, their energies agreed within 0.13 meV per atom in nine of ten, but about one magnetic run in fifty ended in another state."}, "notes": ["A learned potential took the relaxation's first steps, and DFT finished it. No distortion of lower symmetry was looked for, except any that an order of spins or orbitals brings, so the crystal may be unstable against one.", "The values with spin–orbit coupling rest on a further run, with no atom moved. All the others leave it out.", "The hull is built from a list of measured and predicted phases of these elements, in the same method. Most of those were relaxed by a learned potential and then loosely by DFT, which in a few left the potential's cell as it was.", "In our tests the cohesive energies of 22 transition metals missed by 0.4 eV per atom on average, and a compound carries its elements' errors in proportion.", "A label such as O1 counts that element's sites, in the structure's order.", "The formation energy is relative to fcc Cu, α-Ga, bcc W and O₂ molecules.", "Our list of phases has no other structure of this formula, so none was compared.", "The relaxed crystal is itself among the listed phases, one from the Materials Project.", "r²SCAN binds monovalent Cu in oxides too weakly against divalent Cu and the metal, by about 0.1 eV for each Cu atom in our test against measurement. So it makes Cu₂O unstable against CuO and Cu, though the real one is stable.", "r²SCAN puts Cu's and Ag's filled d levels too high, so such a compound's gap is typically 0.8 to 1.5 eV too narrow, and can close."], "values": {"formation_energy_eV_per_atom": -2.025, "energy_above_hull_meV_per_atom": 20, "cohesive_energy_eV_per_atom": 5.81, "band_gap_eV": 0.88, "gap_is_direct": false, "least_direct_gap_eV": 1.01, "density_g_per_cm3": 8.12, "volume_Å3_per_atom": 10.72, "magnetic_order": "none", "formation_energy_with_spin_orbit_eV_per_atom": -2.016, "band_gap_with_spin_orbit_eV": 0.87, "least_direct_gap_with_spin_orbit_eV": 0.97, "dimensions_of_bonding": 3, "is_polar": false, "nearest_neighbours_Å": {"W–O": 1.8, "Ga–O": 1.94, "Cu–O": 2.08}, "neighbours": {"Cu": "6 O (2 at 2.08, 2 at 2.11 and 2 at 2.25 Å) [CuO₆ octahedron, angles 75 to 104°]", "Ga": "6 O (2 at 1.94, 2 at 1.96 and 2 at 2.05 Å) [GaO₆ octahedron, angles 80 to 103°]", "W": "6 O at 1.80 to 2.19 Å [WO₆ octahedron, uneven bonds, angles 75 to 103°]", "O1 and O2": "1 W at 1.80 to 1.81 Å, 1 Ga at 1.96 to 2.05 Å and 1 Cu at 2.11 to 2.25 Å", "O3": "1 Ga at 1.94 Å and 2 W at 1.95 and 2.19 Å", "O4": "2 W at 1.88 and 2.07 Å and 1 Cu at 2.08 Å"}, "shortest_distances_of_other_pairs_Å": {"Cu–Ga": 3.14, "W–W": 3.2, "Cu–W": 3.42, "Ga–W": 3.48}, "lowest_mixture_of_other_formulas": [{"formula": "WO3", "space_group": "Pbcn", "share_of_atoms": 0.667, "formation_energy_eV_per_atom": -2.313, "structure_is_from": "the Materials Project"}, {"formula": "CuGaO2", "space_group": "R-3m", "share_of_atoms": 0.333, "formation_energy_eV_per_atom": -1.509, "structure_is_from": "the Materials Project"}], "energy_above_that_mixture_meV_per_atom": 20}, "structure": {"cell": {"a": 9.211, "b": 11.369, "c": 4.914, "beta": 90.63}, "sites": [["Cu", "4e", 0, 0.161, 0.25], ["Ga", "4e", 0, 0.6669, 0.25], ["W", "8f", 0.2509, 0.4099, 0.2547], ["O", "8f", 0.1178, 0.3183, 0.0825], ["O", "8f", 0.1215, 0.1951, 0.6087], ["O", "8f", 0.1352, 0.4399, 0.5773], ["O", "8f", 0.144, 0.0488, 0.0573]], "relaxed_in": "r²SCAN", "before_relaxation": {"source": "a calculated one from the Materials Project", "space_group": "C2/c", "cell": {"a": 9.342, "b": 11.489, "c": 5.037, "beta": 90.93}, "sites": [["Cu", "4e", 0, 0.1671, 0.25], ["Ga", "4e", 0, 0.669, 0.25], ["W", "8f", 0.2496, 0.4134, 0.2499], ["O", "8f", 0.116, 0.3178, 0.0794], ["O", "8f", 0.1226, 0.1942, 0.6133], ["O", "8f", 0.1342, 0.4403, 0.5734], ["O", "8f", 0.1449, 0.0504, 0.0674]]}}, "notes_on_the_results": {"notes": ["Through its 6 O, Cu shares edges with 2 Ga, and corners with 8 W. Through its 6 O, Ga shares edges with 2 Cu, and corners with 8 W. Through its 6 O, W shares edges with 2 W, and corners with 4 Cu and 4 Ga.", "No lower state came from starting with parallel or opposed spins.", "The band gap is indirect, from a point near k = (0.72, 0, 0.47) to the zone-boundary point k = (0, 1, 0). The least direct gap lies at a point near k = (0.75, 0, 0.36). Here k is in the reciprocal axes of the conventional cell."]}, "run_times": {"relaxation_and_ground_state": ["The learned potential PET-MAD, first guess at the structure, which DFT may not use (24 atoms): 14 s on 4 vCPUs (AMD EPYC).", "r²SCAN single point, 4 runs (24 atoms): from 7 s (45 k-points, spin-polarised) to 15 s (168 k-points) on 16 vCPUs (AMD EPYC), summing to 50 s.", "r²SCAN single point, 2 runs (24 atoms, 54 k-points): 15 s (light settings) and 16 s on 4 vCPUs (AMD EPYC).", "r²SCAN relaxation (24 atoms, 80 k-points, 6 steps): 17 s on 16 vCPUs (AMD EPYC).", "r²SCAN single point with band energies, 3 runs (24 atoms, 96 k-points): from 11 s (bands at 25 k-points) to 26 s (bands at 132 k-points) on 16 vCPUs (AMD EPYC), summing to 50 s.", "r²SCAN+SOC single point with band energies (24 atoms, 54 k-points, bands at 13 k-points): 24 s on 16 vCPUs (AMD EPYC).", "Together these used 41 vCPU-minutes."]}}